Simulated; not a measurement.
{"material": "Pm-3m Ni₃Ge(111) on Fm-3m Pd(111)", "family": "joints between two conductors", "design": {"substrate": "Pd", "film": "Ni3Ge", "fit": 1}, "method": "One abrupt interface between two stoichiometric slabs in vacuum, at 0 K, with the film strained to the substrate. Indices are on the axes of each space group's standard setting. Each crystal was relaxed beforehand in r²SCAN+rVV10 in VASP. The learned potential PET-MAD ranked its faces and endings, and with D3 chose the arrangement, and but for magnetic metals and some other magnets set the film's thinning and inner displacements and each slab's far face, which DFT holds as they are. r²SCAN+rVV10 in our DFT code (PAW, 480 eV, dipole correction) relaxed up to 6 Å on each side of the interface, and the same atoms of each slab alone, for up to three pairs of endings. The values are those of the pair with the highest work of separation less the cost of its two cuts, which is the potential's less what the bare slabs gain in DFT.", "check_against_measurements": {"summary": "The works were compared with published values for 30 pairs. The 6 pairs of solid elements, whose values rest on estimated surface energies, were 0.27 J/m² off (root mean square), but the 24 of a metal on a carbide, nitride or boride, mostly measured as liquid drops and then raised by 28% (the median by which the solid metals' calculated surface energies exceed their liquids' measured surface tensions), were 1.3 J/m² too high on average, and their differences hardly beat predicting none (1.15 against 1.26 J/m²). The work functions of 41 faces, nearly all of elements, were 0.31 eV off, and 0.11 eV too low on average. Works between other compounds, and the distance, are unchecked. About a fifth of the library was added after this comparison: most of its magnets, ordered alloys and semimetals, every crystal of over 24 atoms, and those with Pr, Nd or a noble gas.", "properties": {"work of separation": {"bar": "missed, with an error in a change of 1.18 J/m², against a bar of 0.45 and 1.44 for predicting no change", "least_change_taken_as_resolved": "1.45 J/m²"}, "contact potential": {"bar": "missed, with an error in a change of 0.41 eV, against a bar of 0.30 and 0.82 for predicting no change", "least_change_taken_as_resolved": "0.45 eV"}}}, "warnings": ["Nothing tests how far the two crystals would react in time, or whether this interface could be grown. Other faces, endings or oxygen contents can give very different values."], "substrate": {"formula": "Pd", "space_group": "Fm-3m", "lattice_lengths_A": [3.897, 3.897, 3.897], "face": "(111)", "cells_in_the_ending": 1, "outer_planes_before_relaxing": "Pd, Pd at 2.3 Å", "bare_work_function_eV": 5.33}, "film": {"formula": "Ni3Ge", "space_group": "Pm-3m", "lattice_lengths_A": [3.523, 3.523, 3.523], "face": "(111)", "cells_in_the_ending": 1, "outer_planes_before_relaxing": "Ni₃Ge, Ni₃Ge at 2.0 Å", "on_the_relaxed_bare_face": "each element's outermost atom lies at a depth of 0.0 Å for Ge and 0.2 Å for Ni", "note": "The lattice lengths are the unstrained crystal's, and the bare levels the strained film's.", "bare_work_function_eV": 5.13}, "fit": "1 cell of Ni₃Ge(111) on 3 of Pd(111), with [1-10] along [1-21], in 19.7 Å² and 42 atoms; the film is strained by −4.2% and −4.2% in the plane and +3.3% along its normal", "values": {"work_of_separation_J_per_m2": 3.6, "shortest_distance_across_A": 2.37, "contact_potential_eV": -0.2}, "standard_errors": {}, "definitions": {"work_of_separation_J_per_m2": "The energy to part the interface into two relaxed slabs, with the film still strained.", "shortest_distance_across_A": "The shortest distance between an atom of the substrate and one of the film.", "contact_potential_eV": "The film's work function less the substrate's, on the bare faces that join."}, "search": ["the learned potential PET-MAD, with D3's dispersion, relaxed 32 placings, and has a work of separation of 3.97 J/m² for this one", "Ni₃Ge ends, before relaxing and in one cell of its face, in Ni₃Ge, Ni₃Ge at 2.0 Å"], "other_endings": [], "bonding": "shortest distance across 2.37 Å (Ge–Pd, the film's atom first); contacts within 1.17 times their covalent radii and 0.7 Å of both atoms' shortest: Ge–Pd 5.1 per nm² at 2.37 Å, Ni–Pd 30.4 per nm² at 2.61–2.64 Å", "structure": {"cell_A": [[0.0, 4.773, 0.0], [-4.134, -2.387, 0.0], [0.0, 0.0, 38.4]], "symbols": "Pd Pd Pd Pd Pd Pd Pd Pd Pd Pd Pd Pd Pd Pd Pd Pd Pd Pd Ni Ni Ni Ge Ni Ni Ni Ge Ni Ni Ni Ge Ni Ni Ni Ge Ni Ni Ni Ge Ni Ni Ni Ge", "substrate_atoms": 18, "positions_from_the_learned_potential_A": [[-1.38, 0.8, 7.19], [-2.75, 1.59, 9.44], [0.0, 4.77, 11.67], [-1.38, 0.8, 13.9], [-2.76, 1.59, 16.13], [-2.76, -0.0, 18.39], [-2.75, 3.18, 7.19], [-4.13, -0.8, 9.44], [-1.38, 2.39, 11.67], [-2.76, -1.59, 13.9], [-4.13, -0.8, 16.13], [-0.0, 4.77, 18.41], [-4.13, 0.8, 7.19], [-1.38, 3.97, 9.44], [-2.76, -0.0, 11.67], [-0.0, 3.18, 13.9], [-1.38, -0.79, 16.13], [-1.38, 2.38, 18.37], [-0.71, 1.19, 31.03], [-0.71, 3.58, 31.03], [-2.78, 2.38, 31.03], [-2.78, -0.0, 31.21], [-2.1, -1.19, 28.98], [-2.1, 1.18, 28.98], [-0.02, 2.38, 28.98], [-0.03, -0.01, 29.0], [-3.47, 1.19, 26.9], [-3.47, -1.2, 26.9], [-1.4, -0.01, 26.9], [-1.4, 2.38, 26.9], [-0.71, 1.18, 24.81], [-0.71, 3.57, 24.81], [-2.78, 2.38, 24.81], [-2.78, -0.01, 24.83], [-2.1, -1.2, 22.74], [-2.1, 1.18, 22.75], [-0.02, 2.37, 22.74], [-0.02, -0.01, 22.68], [-3.47, 1.18, 20.62], [-3.46, -1.2, 20.61], [-1.4, -0.0, 20.62], [-1.41, 2.38, 20.74]], "relaxed_positions_A": [[-1.38, 0.8, 7.19], [-2.75, 1.59, 9.44], [0.0, 4.77, 11.67], [-1.38, 0.8, 13.9], [-2.77, 1.6, 16.14], [-2.78, 0.0, 18.4], [-2.75, 3.18, 7.19], [-4.13, -0.8, 9.44], [-1.38, 2.39, 11.67], [-2.76, -1.59, 13.9], [-4.15, -0.8, 16.14], [-0.02, 4.78, 18.42], [-4.13, 0.8, 7.19], [-1.38, 3.97, 9.44], [-2.76, 0.0, 11.67], [-0.01, 3.18, 13.9], [-1.39, -0.79, 16.14], [-1.4, 2.39, 18.4], [-0.71, 1.2, 31.09], [-0.71, 3.58, 31.09], [-2.77, 2.39, 31.09], [-2.77, 0.0, 31.28], [-2.09, -1.18, 29.05], [-2.09, 1.19, 29.05], [-0.01, 2.39, 29.04], [-0.02, 0.0, 29.06], [-3.47, 1.19, 26.97], [-3.47, -1.19, 26.97], [-1.4, -0.0, 26.97], [-1.4, 2.39, 26.97], [-0.71, 1.19, 24.86], [-0.71, 3.58, 24.86], [-2.78, 2.39, 24.86], [-2.78, -0.0, 24.88], [-2.09, -1.19, 22.78], [-2.1, 1.19, 22.78], [-0.02, 2.38, 22.78], [-0.03, -0.0, 22.73], [-3.48, 1.18, 20.64], [-3.47, -1.2, 20.65], [-1.41, -0.0, 20.64], [-1.41, 2.38, 20.77]], "largest_force_eV_per_A": 0.009}, "run_times": ["structure search with the learned potential PET-MAD and D3 (42 atoms): 63 s on 16 vCPUs (AMD EPYC).", "r²SCAN+rVV10 relaxation of a slab in our DFT code, 3 runs (18 to 42 atoms): 22 to 91 s each on 16 vCPUs (Intel Xeon).", "r²SCAN+rVV10 single point of a slab in our DFT code, 3 runs (18 to 42 atoms): 26 to 113 s each on 16 vCPUs (AMD EPYC, Intel Xeon)."]}